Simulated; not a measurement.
{"property": "capture of carriers at a defect's level", "host": "monoclinic HfO₂", "formula": "HfO2", "space_group": "P2_1/c", "defect": "Al on a site of Hf next to an interstitial Li", "symbol": "Al_Hf–Li_i", "level": "(+1/0)", "series": ["Capture at the levels of Al_Hf–Li_i in monoclinic HfO₂", "Capture at the (+1/0) level of Al_Hf in monoclinic HfO₂, alone and with a neighbouring defect", "Capture at the (+1/0) level of Li_i in monoclinic HfO₂, alone and with a neighbouring defect"], "method": "Every value is calculated by DFT, and not measured, in our plane-wave PAW DFT code. Each is under its method's name: the screened hybrid HSE06; DD-r²SCAN, which is r²SCAN with a share of 1/ε∞ = 0.22 of unscreened exact exchange; the middle-range hybrid HISS; or plain r²SCAN, whose gap is too narrow. The cell has 144 sites, on r²SCAN's lattice, with one mean-value k-point and smooth cutoffs centred on 510 eV (HSE06 and HISS) and 540 eV (DD-r²SCAN and r²SCAN). Each charge's start came from a search of many sites, shapes and spins in r²SCAN and HSE06, on an earlier build. HSE06 relaxed those starts. To find two states that a downhill path joins, one charge's structure is then given the other charge and relaxed. Each method relaxed both states at those spins, and followed each along the line through the minima, with closed shells kept unpolarised. Lower electronic states were searched for at both minima's structures, and not at the other points. The points take a looser SCF tolerance than the default, which moved a test's energy by under 0.2 meV. Where the carrier leaves its orbital on the defect, the difference of the two curves is extended as a straight line. Levels have Kumagai and Oba's correction (Phys. Rev. B 89, 195205), and count from that method's own band edges. The ions beyond the cell are added, as a second vibration that a point charge displaces, to the relaxation energies, Huang–Rhys factors, light, barriers and cross-sections. Cross-sections follow Alkauskas, Yan and Van de Walle (Phys. Rev. B 90, 075202), on each method's anharmonic curves. All take HSE06's electron–phonon coupling with the bands within 26 meV of the edge, uncorrected for the cell's charge, and a point charge's Sommerfeld factor at HSE06's harmonic mean mass. That analysis is by our own code. There is no spin–orbit coupling, dispersion term, vibrational entropy or narrowing of the gap by vibrations.", "lab_check": {"result": "This kind missed most of the marks that were set before it was compared with measurements. Only its levels passed. The figures are HSE06's, mostly for Si, Ge and GaN, and no gate oxide or silicon nitride was checked.", "levels": "Passed in HSE06 and DD-r²SCAN, and missed in the other two. 55 of 57 were found, and missed by 0.13 eV on average (10% of the gap), and by up to 0.67. DD-r²SCAN's missed by 0.13, HISS's by 0.18 and r²SCAN's by 0.28. Differences within a host missed by 0.14 eV, which is 90% of their mean size, though those over 0.2 eV had the right sign in 93% of pairs. The only three in oxides (Ga₂O₃ and ZnO) were all about 0.4 eV too shallow (34 to 71% of their depth). HSE06's gaps of GaN and AlN are 8% too narrow, and the other hybrids' 5 to 16% too wide. Oxides' gaps may be further off.", "relaxation_energies": "Missed. 20 were too large by 0.17 eV on average (53% of the measured mean), as an offset and not a factor, and the other hybrids' were larger still. In GaN about 0.07 eV of that comes from how the measured ones are defined. Changes within a host were good to 28%, and those over 0.1 eV had the right sign in 96% of pairs. Ten phonon energies were 37% too low, largely as they leave out the ions beyond the cell.", "light": "Missed. All 16 energies were too low, by 0.45 eV on average (17%; DD-r²SCAN's missed by 12% and HISS's by 11%) and by up to 1.3 in ZnO, though changes over 0.2 eV within a host all had the right sign. Ten widths in GaN were within 11% on average, but their order was unreliable.", "cross_sections": "Missed badly. 30 of 44 got a value. The 16 that release under three times their relaxation energy were off by a median factor of 10, and by up to 10⁵. The other 14 were off by a median factor of about 6,000, and by up to 10¹⁰ or more, nearly all too low, as were all 7 at attractive centres.", "barriers": "Missed. The cross-sections' own had a value for only 11, which missed by 0.02 eV on average, or as much as their size. Of the 16 classical barriers on the curves, 8 were under 0.1 eV, and the rest were 0.12 to 2.3 eV. So a high barrier or a small cross-section here doesn't show that the real capture is slow."}, "known_error": "A random sample, of 69 levels of 25 defects, was repeated in HSE06 in a cell about twice as large, at one k-point. In gaps over 2 eV the levels moved by 0.3% of the gap on average, the relaxation energies by 1.5% of their mean and the barriers by 5% of theirs. In narrower gaps those were 1.3%, 7% and 27%, the last mostly in a few cases. Cross-sections typically moved under twofold, but at worst by over 10⁵ (in Ge). By the later, fuller set of those repeats, about one in nine distances between the minima, and one in seven Huang–Rhys factors, moved by 10% or more. Searching 26 crossings in all coordinates changed their barriers by about 20% of their mean, and lowered 5 by over 0.1 eV. In a small cell, VASP's HSE06 repeated 172 sums of the two relaxation energies to 0.3% of their mean in the wider gaps, and to 0.5% in the narrower. In one more it ended in another electronic state, and was 55% higher. A barrier that rests on an extended curve is rough. Searching 61 defects again, with three times the random moves, found a lower state at 7 of their 183 stable charges (4%).", "definitions": "Q is the mass-weighted distance along the straight line from the higher charge's minimum (x = 0) to the lower's (x = 1). A charge's relaxation energy is its energy at the other's structure above its own minimum. Its phonon energy is from the cell's curvature along Q about that minimum, and its Huang–Rhys factor counts the phonons in its relaxation. A barrier on the curves is the least classical energy at which the two states meet, with the carrier at its band's edge. Tunnelling or a crossing off the line can make a real activation energy far lower, and a repulsive centre's field adds to it. Marcus's is (released − λ)²/4λ, for the mean relaxation energy λ, where the two are within twofold. A capture is inverted if it releases more than the final charge's relaxation energy. Light's energies are vertical ones, between the level and that band's edge. They're given where they lie in the gap and both charges keep the carrier on the defect, and don't show that it glows. A width is at half height, for a Gaussian. It takes one vibration along the line for all those in the cell, and so is narrower than they would give wherever soft and stiff ones both take part. A cross-section is for direct capture by many phonons alone, into one final structure, and is the coefficient over √(3kT/m), with the density-of-states mass. It leaves out capture through excited or hydrogen-like states, other vibrations, Auger capture and light, so a real one can be far larger. The carrier is taken to be in its band, though many oxides trap holes by themselves. A host's atom between the sites, with an empty site beside it, has sometimes just swung aside by about 1 Å, with its bonds whole. A small v is a vacancy.", "notes_with_values_in_HSE06_unless_they_name_another_method": ["In this host HSE06 traps a hole with no defect, about 0.11 eV from its band's edge. So a defect binds one only by as much as its level is deeper than that."], "band_gap_eV": {"HSE06": 5.72, "DD-r²SCAN": 6.58, "HISS": 6.58, "r²SCAN": 4.59}, "level_above_valence_band_eV": {"HSE06": 0.65, "DD-r²SCAN": 1.08, "HISS": 1.05, "r²SCAN": 0.02}, "distance_between_the_minima_u½Å": {"HSE06": 4.16, "DD-r²SCAN": 4.27, "HISS": 4.33, "r²SCAN": 3.22}, "longest_move_of_an_atom_Å": {"HSE06": 0.39, "DD-r²SCAN": 0.4, "HISS": 0.4, "r²SCAN": 0.28}, "part_of_each_relaxation_energy_from_ions_beyond_the_cell_eV": 0.28, "states": [{"charge": 1, "net_spin_μB": 1, "structure_in_HSE06": "One Li lies between the sites, with 5 O at 1.87 to 2.08 Å, 1 Al at 2.41 Å and 2 Hf at 2.76 to 2.84 Å. One Al lies 0.50 Å from a 7-fold site of Hf, with 5 O at 1.82 to 1.94 Å and 1 Li at 2.41 Å. Those two atoms are 2.41 Å apart. Of the host's other atoms, these have drawn apart: Hf–O from 2.05 to 2.73 Å.", "relaxation_is_a_rough_one_from_an_extended_curve_in": "HSE06, DD-r²SCAN, HISS and r²SCAN", "relaxation_energy_eV": {"HSE06": 1.1, "DD-r²SCAN": 1.22, "HISS": 1.37, "r²SCAN": 0.7}, "phonon_energy_meV": {"HSE06": 23, "DD-r²SCAN": 24, "HISS": 25, "r²SCAN": 19}, "Huang_Rhys_factor": {"HSE06": 39.0, "DD-r²SCAN": 43.0, "HISS": 47.0, "r²SCAN": 25.0}}, {"charge": 0, "net_spin_μB": 0, "structure_in_HSE06": "One Li lies between the sites, with 5 O at 1.88 to 2.07 Å, 1 Al at 2.36 Å and 1 Hf at 2.72 Å. One Al lies 0.46 Å from a 7-fold site of Hf, with 5 O at 1.82 to 2.02 Å and 1 Li at 2.36 Å. Those two atoms are 2.36 Å apart.", "relaxation_energy_eV": {"HSE06": 1.92, "DD-r²SCAN": 2.01, "HISS": 2.15, "r²SCAN": 1.35}, "phonon_energy_meV": {"HSE06": 34, "DD-r²SCAN": 34, "HISS": 35, "r²SCAN": 34}, "Huang_Rhys_factor": {"HSE06": 51.0, "DD-r²SCAN": 53.0, "HISS": 57.0, "r²SCAN": 35.0}}], "electron_capture": {"reaction": "Al_Hf–Li_i(+1) + e⁻ → Al_Hf–Li_i(0)", "centre": "attractive", "energy_released_eV": {"HSE06": 5.07, "DD-r²SCAN": 5.5, "HISS": 5.52, "r²SCAN": 4.57}, "Marcus's_barrier_eV": {"HSE06": 2.1, "DD-r²SCAN": 2.34, "HISS": 2.01, "r²SCAN": "over 2.5"}, "emitted_light_eV": {"HSE06": 3.15, "DD-r²SCAN": 3.49, "HISS": 3.37, "r²SCAN": 3.22}, "its_width_at_0_K_eV": {"HSE06": 0.63, "DD-r²SCAN": 0.64, "HISS": 0.66, "r²SCAN": 0.59}, "doubts_on_the_cross_section": "An attractive centre often captures much faster through its hydrogen-like states.", "direct_multiphonon_cross_section_at_300_K_cm²": {"HSE06": "under 1e-24", "DD-r²SCAN": "under 1e-24", "HISS": "under 1e-24", "r²SCAN": "under 1e-24"}, "in_HSE06": {"coupling_eV_per_u½Å": 0.016, "coupling_taken_at": "Al_Hf–Li_i(+1)", "Sommerfeld_factor_at_300_K": 10.0}}, "hole_capture": {"reaction": "Al_Hf–Li_i(0) + h⁺ → Al_Hf–Li_i(+1)", "centre": "neutral", "energy_released_eV": {"HSE06": 0.65, "DD-r²SCAN": 1.08, "HISS": 1.05, "r²SCAN": 0.02}, "barrier_rests_on_an_extended_curve_in": "HSE06, DD-r²SCAN, HISS and r²SCAN", "barrier_on_the_curves_eV": {"HSE06": 0.07, "DD-r²SCAN": 0.01, "HISS": 0.03}, "Marcus's_barrier_eV": {"HSE06": 0.12, "DD-r²SCAN": 0.04, "HISS": 0.07, "r²SCAN": 0.25}, "absorbed_light_that_frees_the_carrier_eV": {"HSE06": 2.57, "DD-r²SCAN": 3.09, "HISS": 3.2, "r²SCAN": 1.36}, "direct_multiphonon_cross_section_at_300_K_cm²": {"HSE06": 2.4e-16, "DD-r²SCAN": 2.2e-15, "HISS": 1e-15, "r²SCAN": 9.7e-19}, "its_range_among_the_hybrids_in_decades": 1.0, "in_HSE06": {"coupling_eV_per_u½Å": 0.0059, "coupling_taken_at": "Al_Hf–Li_i(+1)", "Sommerfeld_factor_at_300_K": 1.0, "coefficient_at_300_K_cm³_per_s": 1.6e-09, "cross_section_cm²": {"150 K": 1.7e-16, "450 K": 3e-16}, "its_activation_energy_near_300_K_eV": 0.02}}, "agreement_between_methods": {"the_level_lies": {"in the gap's lower half": "HSE06, DD-r²SCAN, HISS and r²SCAN"}, "the_lower_barrier_on_the_curves_is": {"the hole's": "HSE06, DD-r²SCAN, HISS and r²SCAN"}, "the_electron's_capture_is": {"inverted": "HSE06, DD-r²SCAN, HISS and r²SCAN"}, "the_hole's_capture_is": {"not inverted": "HSE06, DD-r²SCAN, HISS and r²SCAN"}, "range_of_λ_among_the_hybrids_as_percent_of_its_mean": 15}, "atoms_in_HSE06": {"orbital_that_takes_the_carrier": "By Löwdin's projections at x = 0.5 and one k-point, which can make like atoms differ, it has 40% on O9 (mostly p) and 38% on O5 (mostly p), and 3% on the half of the atoms that is furthest from the defect.", "bonds_and_near_distances_that_change_most_Å_from_+1_to_0": ["Hf3–O5 2.727 → 2.126", "O5–O9 2.18 → 2.61", "Hf3–O10 2.070 → 2.221", "Hf3–O11 2.168 → 2.315", "O5–Al1 1.902 → 2.015", "Hf2–O9 2.152 → 2.059", "O3–Al1 1.878 → 1.953"], "columns": "atom | place at x = 0, in Å from the defect's middle | move to x = 1, in Å | moments at x = 0 and 1, in μB | Bader charges likewise", "nearest_atoms": ["Li1 | -0.53 -0.18 1.06 | -0.07 0.03 -0.03 | 0.00 0.00 | 0.88 0.88", "Al1 | 0.53 0.18 -1.06 | -0.07 0.07 0.03 | 0.01 0.00 | 2.58 2.58", "O1 | -0.22 0.92 -2.55 | -0.02 0.00 -0.03 | 0.00 0.00 | -1.47 -1.47", "O2 | -1.58 -1.59 1.73 | -0.02 0.00 0.00 | 0.00 0.00 | -1.41 -1.41", "O3 | 1.55 -1.23 -1.78 | -0.02 0.02 0.01 | 0.00 0.00 | -1.50 -1.48", "O4 | -1.10 -0.76 -0.85 | -0.02 -0.02 -0.01 | 0.01 0.00 | -1.49 -1.49", "O5 | -0.14 1.47 0.16 | -0.36 0.14 -0.06 | 0.49 0.00 | -1.19 -1.50", "O6 | 2.04 1.32 -1.53 | -0.06 0.01 0.03 | 0.00 0.00 | -1.49 -1.50", "O7 | 1.17 -1.10 0.85 | -0.04 0.04 -0.01 | 0.00 0.00 | -1.46 -1.47", "O8 | -1.05 0.88 2.69 | 0.00 -0.02 0.00 | 0.00 0.00 | -1.40 -1.41", "Hf1 | -2.87 -0.15 2.52 | -0.01 0.00 0.00 | 0.00 0.00 | 2.76 2.75", "O9 | 1.76 1.47 1.22 | 0.07 0.01 0.03 | 0.41 0.00 | -1.11 -1.37", "Hf2 | 2.32 -0.17 2.49 | -0.01 0.06 -0.02 | 0.01 0.00 | 2.76 2.76", "Hf3 | -2.44 2.91 -0.16 | 0.18 -0.12 0.02 | 0.01 0.00 | 2.75 2.77", "O10 | -3.91 3.99 0.81 | 0.03 -0.03 0.01 | 0.00 0.00 | -1.39 -1.41", "O11 | -3.50 3.91 -1.76 | 0.03 -0.01 -0.01 | 0.00 0.00 | -1.40 -1.41"]}, "curves_in_HSE06": {"columns": "x | Q in u½Å | the cell's energy in eV above its own minimum, of Al_Hf–Li_i(+1) | of Al_Hf–Li_i(0). Brackets mark a point that the curve leaves out, as one charge's electrons are changing their state there or before it, and a dash one that wasn't obtained.", "points": ["-1.26 | -5.23 | 2.635 | (8.237)", "-0.97 | -4.04 | 1.434 | 6.279", "-0.68 | -2.82 | 0.634 | 4.488", "-0.38 | -1.60 | 0.185 | 3.048", "0.00 | 0.00 | 0.000 | 1.637", "0.25 | 1.04 | 0.062 | 0.965", "0.50 | 2.08 | 0.225 | 0.462", "0.75 | 3.12 | 0.454 | 0.129", "1.00 | 4.16 | (0.650) | 0.000", "1.27 | 5.28 | (0.872) | 0.208", "1.44 | 6.00 | (1.306) | 0.650", "1.61 | 6.71 | (2.105) | 1.461", "1.77 | 7.35 | – | 2.672"]}, "host_crystal": {"primitive_cell_Å": ["5.1136 0.0000 -0.0068", "0.0000 5.1816 0.0000", "-0.8647 0.0000 5.2237"], "supercell_matrix": [[-1, 2, -1], [1, 2, 1], [2, -1, -1]], "nearest_image_Å": 12.4, "means_over_directions_in_r²SCAN": {"optical_permittivity": 4.55, "static_permittivity": 17.6, "mean_longitudinal_optical_phonon_meV": 83}, "masses_of_one_band_and_valley_in_HSE06": {"electron": {"density_of_states": 1.6, "harmonic_mean": 1.3}, "hole": {"density_of_states": 3.1, "harmonic_mean": 2.7}}}, "run_times": ["HSE06 relaxation and search for lower electronic states in our DFT code, 3 runs (145 atoms): 30 to 41 s each on one H100.", "HSE06 in our DFT code: both charges' relaxations, the points of both curves, and the searches for lower electronic states (145 atoms): 274 s on one H100.", "HSE06 relaxation of the perfect supercell, and band edges in the primitive cell, in our DFT code (144 atoms): 19 s on one H200.", "HSE06 electron–phonon couplings with the band edges in our DFT code (145 atoms): 127 s on one H100.", "DD-r²SCAN in our DFT code: both charges' relaxations, the points of both curves, and the searches for lower electronic states (145 atoms): 296 s on one H100.", "DD-r²SCAN relaxation of the perfect supercell, and band edges in the primitive cell, in our DFT code (144 atoms): 17 s on one H200.", "HISS in our DFT code: both charges' relaxations, the points of both curves, and the searches for lower electronic states (145 atoms): 333 s on one H100.", "HISS relaxation of the perfect supercell, and band edges in the primitive cell, in our DFT code (144 atoms): 49 s on one H200.", "r²SCAN in our DFT code: both charges' relaxations, the points of both curves, and the searches for lower electronic states (145 atoms): 1,630 s on 32 vCPUs (AMD EPYC 9755).", "r²SCAN relaxation of the perfect supercell, and band edges in the primitive cell, in our DFT code (144 atoms): 20 s on 32 vCPUs (AMD EPYC)."]}